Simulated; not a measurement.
{"formula": "PtCrGeO6", "space_group": "P4_2nm", "property": "relaxed structure and formation energy", "method": {"name": "r²SCAN", "program": "our DFT code", "known_error": "On oxides and halides in our tests, it missed measured formation enthalpies by 0.07 eV per atom and volumes by 1% on average. Its competing phases and elements may have used any of our builds. Put on one zero, their energies agreed within 0.13 meV per atom in nine of ten, but about one magnetic run in fifty ended in another state."}, "notes": ["A learned potential took the relaxation's first steps, and DFT finished it. No distortion of lower symmetry was looked for, except any that an order of spins or orbitals brings, so the crystal may be unstable against one.", "The values with spin–orbit coupling rest on a further run, with no atom moved and the spins started along c. All the others leave it out. In our tests on six compounds, our DFT code and VASP differed by 0.01 eV per atom on average in the coupling's effect on the formation energy.", "The hull is built from a list of measured and predicted phases of these elements, in the same method. Most of those were relaxed by a learned potential and then loosely by DFT, which in a few left the potential's cell as it was.", "In our tests the cohesive energies of 22 transition metals missed by 0.4 eV per atom on average, and a compound carries its elements' errors in proportion.", "A label such as O1 counts that element's sites, in the structure's order.", "Our list of phases has no other structure of this formula, so none was compared.", "r²SCAN can choose the wrong magnetic order, or give one to a crystal that really has none."], "caution": "Some of these results are doubtful; see the notes after them.", "structure": {"cell": {"a": 4.453, "c": 8.969}, "sites": [["Pt", "2a", 0, 0, 0], ["Cr", "2a", 0, 0, 0.3334], ["Ge", "2a", 0, 0, 0.6653], ["O", "4c", 0.1867, 0.1867, 0.5019], ["O", "4c", 0.1968, 0.1968, 0.8264], ["O", "4c", 0.1996, 0.1996, 0.1728]], "relaxed_in": "r²SCAN", "before_relaxation": {"source": "a calculated one from the Alexandria database", "space_group": "P4_2nm", "cell": {"a": 4.538, "c": 9.146}, "sites": [["Pt", "2a", 0, 0, 0], ["Cr", "2a", 0, 0, 0.3336], ["Ge", "2a", 0, 0, 0.6661], ["O", "4c", 0.1893, 0.1893, 0.5034], ["O", "4c", 0.1913, 0.1913, 0.8267], ["O", "4c", 0.1993, 0.1993, 0.1696]]}}, "values": {"formation_energy_eV_per_atom": -1.531, "energy_above_hull_meV_per_atom": 14, "cohesive_energy_eV_per_atom": 4.87, "band_gap_eV": 0.14, "gap_is_direct": false, "least_direct_gap_eV": 0.16, "density_g_per_cm3": 7.76, "volume_Å3_per_atom": 9.88, "magnetic_order": "ferromagnetic", "kind_of_order_is_decided_in_this_method": true, "net_moment_μB_per_formula_unit": 2.0, "formation_energy_with_spin_orbit_eV_per_atom": -1.542, "band_gap_with_spin_orbit_eV": 0.13, "dimensions_of_bonding": 3, "is_polar": true, "nearest_neighbours_Å": {"Ge–O": 1.88, "Cr–O": 1.91, "Pt–O": 1.97}, "neighbours": {"Pt": "6 O (2 at 1.97, 2 at 1.99 and 2 at 2.00 Å) [PtO₆ octahedron, angles 77 to 102°]", "Cr": "6 O at 1.91 Å [CrO₆ octahedron, angles 76 to 101°]", "Ge": "6 O (2 at 1.88, 2 at 1.89 and 2 at 1.90 Å) [GeO₆ octahedron, angles 77 to 101°]", "O1": "1 Ge at 1.88 Å, 1 Cr at 1.91 Å and 1 Pt at 1.97 Å", "O2": "1 Ge at 1.90 Å, 1 Cr at 1.91 Å and 1 Pt at 1.99 Å", "O3": "1 Ge at 1.89 Å, 1 Cr at 1.91 Å and 1 Pt at 2.00 Å"}, "shortest_distances_of_other_pairs_Å": {"Cr–Ge": 2.98, "Pt–Cr": 2.99, "Pt–Ge": 3.0}, "lowest_mixture_of_other_formulas": [{"formula": "PtCrO4", "space_group": "I4_1md", "share_of_atoms": 0.667, "formation_energy_eV_per_atom": -1.409, "structure_is_from": "OQMD"}, {"formula": "GeO2", "space_group": "P4_2/mnm", "share_of_atoms": 0.333, "formation_energy_eV_per_atom": -1.818, "structure_is_from": "the Materials Project"}], "energy_above_that_mixture_meV_per_atom": 14}, "notes_on_the_results": {"notes": ["Through its 6 O, Pt shares edges with 1 Cr and 1 Ge, and corners with 4 Cr and 4 Ge. Through its 6 O, Cr shares edges with 1 Pt and 1 Ge, and corners with 4 Pt and 4 Ge. Through its 6 O, Ge shares edges with 1 Pt and 1 Cr, and corners with 4 Pt and 4 Cr.", "The formation energy is relative to fcc Pt, antiferromagnetic bcc Cr, diamond Ge and O₂ molecules.", "The band gap is indirect, from a point near k = (0.5, 0.16, 0.5) to a point near k = (0.31, 0.16, 0). Both edges of the gap belong to the majority spin. The least direct gap within one spin lies at a point near k = (0.5, 0.16, 0.5). Here k is in the reciprocal axes of the conventional cell.", "Spin–orbit coupling changes the gap by at most a third, and on average narrows the direct gaps by under a third of the least one, so the bands are taken not to be inverted by it.", "Without a U, the gap in r²SCAN of a compound with moments on an open d shell can be several times too narrow."]}, "run_times": {"relaxation_and_ground_state": ["The learned potential PET-OMat, first guess at the structure, which DFT may not use (18 atoms): 8 s on 4 vCPUs (Intel Xeon).", "Our DFT code, r²SCAN single point, 10 runs (18 atoms): from 14 s (100 k-points, light settings) to 38 s (128 k-points, spin-polarised, light settings) on 4 vCPUs (AMD EPYC), summing to 4.2 min.", "Our DFT code, r²SCAN single point, 14 runs (spin-polarised): from 10 s (18 atoms, 256 k-points, light settings) to 86 s (72 atoms, 64 k-points, light settings) on 16 vCPUs (AMD EPYC), summing to 6.6 min.", "Our DFT code, r²SCAN relaxation, 4 runs (spin-polarised): from 22 s (18 atoms, 100 k-points, 5 steps) to 41 s (72 atoms, 30 k-points, 5 steps) on 16 vCPUs (AMD EPYC), summing to 1.9 min.", "Our DFT code, r²SCAN single point with band energies, 2 runs (18 atoms, 216 k-points, spin-polarised): 20 s (bands at 28 k-points) and 24 s (bands at 74 k-points) on 16 vCPUs (AMD EPYC).", "Our DFT code, r²SCAN single point with band energies (18 atoms, 64 k-points, bands at 18 k-points, spin-polarised): 24 s on 4 vCPUs (AMD EPYC).", "Our DFT code, r²SCAN+SOC single point with band energies, 2 runs (18 atoms, 64 k-points): 17 s (with a search for the band edges over many further k-points) and 19 s (bands at 18 k-points) on 16 vCPUs (AMD EPYC).", "Together these used 2.9 vCPU-hours."]}}